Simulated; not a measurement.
{"subject": "A step of wet etching: the In–O bond of In(OH)₂(H₂O)–OSn(OH)₃, attacked in water by HF with H₃O⁺, with 3 further water molecules", "context": "The cluster is a free molecule that stands for one site of an oxide of In, Ga, Zn or Sn, such as IGZO or ITO, with no lattice to hold it. A metal starts with at most four neighbours here, fewer than it has in many solids, and so may react far more easily than its film. Its levels include its uptake of water, which is taken to be fast, so they aren't like for like with a nonmetal's. It can take up only the case's own few waters, which it shares with any second metal, so it may still have too few. The etchant is met in acidified HF. Clusters and etchants are crossed systematically, so this needn't be a workable etch, and one step's rate isn't a film's etch rate.", "cluster_smiles": "[OH][Sn]([OH])([OH])[O:2][In:1]([OH])([OH])<-[OH2]", "etchant_smiles": "[FH:3].[OH3+]", "numbered_atoms": "1 is the centre, 2 leaves it, and 3 or an atom like it attacks. Protons on N, O, S and halogens are free to move, so the names are of the starting forms.", "total_charge": 1, "method": {"search": "A learned potential (OrbMol-v2), with a correction for the solvent that we fitted to DFT, searched at random for the complexes, intermediates and saddles, with protons passing directly or by way of the other molecules. It kept only paths on which the named etchant breaks the named bond, though a water may bind the centre too, and which leave the cluster's other bonds whole. So an attack by another of the molecules, on another bond or on a capping group may be faster. It also left out structures with a further bridge to a metal, which can be much lower. Most of that search ran on a quicker network that we taught to copy the potential, which then refined the lowest. A second search tried more of the waters on each metal, and other ways of sharing them and their protons, at the minima and saddles of the likelier paths, and a third did so again at those that then seemed to decide the barrier. DFT converged those that seemed clearly lower, and ωB97M-V chose among them. B3LYP-D4 binds each of a metal's ligands about 10 kJ/mol more weakly than ωB97M-V. That, and its liking for H₃O⁺, were then allowed for in choosing those forms, the paths and the side wells. All structures are closed shells, so no path by way of radicals, or of the solid's own electrons and holes, was searched.", "structures_and_vibrations": "B3LYP-D4 in PySCF, in a C-PCM continuum of water with SMD's radii (but at least 2 Å for metals), then converged the lowest candidates, followed each saddle downhill to both its ends by relaxations in short steps, and gave the vibrations, by differences of its forces. Its basis is def2-SVP on H to F, and def2-TZVP on heavier atoms without the main groups' f functions, with diffuse functions on N, chalcogens and halogens. Every structure, vibration and energy here is from DFT or beyond. ", "energies": "Final energies are single points by PySCF, in the def2-TZVPD basis with density fitting, in SMD's continuum of water at 25 °C, with SMD18's radii for Br and I and at least 2 Å for each metal. Elements past Kr have def2's scalar-relativistic core potentials, and there is no other relativity, no spin–orbit coupling and no counterpoise correction. The second continuum is C-PCM, with 1.2 times the van der Waals radii (1.32 Å for H, and at least 2.4 Å for metals) and no surface tensions. The values in a vacuum are on the same structures. There most ions with two or more negative charges don't bind their last electrons, which only the basis holds in. CCSD(T) is a composite estimate of its basis limit in a vacuum, with ωB97M-V's solvation energy added: Hartree–Fock in quadruple zeta, MP2's correlation extrapolated from triple and quadruple zeta (both by PySCF), and Psi4's DLPNO-CCSD(T) less its local MP2 in triple zeta, with its normal cut-offs, but for a tight one on pairs and looser ones on triples. The bases are jun-cc-pV(n+d)Z for H, B to F and Al to Cl, cc-pwCVnZ for the d block, and aug-cc-pwCVnZ less its highest diffuse shell for the heavier p block, with core potentials from Cu on. The d block's outer cores and the heavier p block's d shells are correlated, and other cores are frozen. On 14 small reactions of ours, the local approximation was 0.014 eV (0.6% of their mean size) from canonical CCSD(T) on average, and at most 0.04 eV (3%), and bound every complex a little too weakly.", "charges_and_bond_orders": "Charges, Wiberg's bond orders (both in intrinsic atomic orbitals) and frontier levels are ωB97M-V's in SMD. Atoms are numbered by their lines in that point's own structure, and angles are in degrees.", "free_energies": "A free energy adds to each method's energy the zero-point and thermal terms of a rigid rotor and harmonic oscillator, with Grimme's free-rotor entropy for soft modes, at 1 mol/L. Each state is the lowest arrangement that was found for it, with no symmetry number or entropy of conformers, so values are for one bond. Changes of conformer and of hydrogen bonds, the moves of protons away from an intermediate's centre or within the reactants' and products' complexes, and a metal's uptake of water are all taken to be fast.", "barriers_and_rates": "The barrier is the largest rise in free energy along the path, from the separate reactants, their complex, or any intermediate that is reached before that rise's top. B3LYP-D4, with estimated thermal terms, judges which minima off the path are so reached. But where such a minimum seemed deep enough to raise the barrier, and its way in lay within about 30 kJ/mol of that top, ωB97M-V at 25 °C settles it for all methods. Every method's barrier is along the path that is lowest by ωB97M-V, which needn't be its own lowest. Rates are Eyring's, with no tunnelling or recrossing. The continuum is that of pure water at 25 °C at every temperature, which is a rough stand-in for a hot or concentrated bath, and its own entropy is counted in the energy. Bringing molecules together costs a gas's entropy here, so a barrier from the separate reactants probably grows too fast with temperature, by roughly 15 kJ/mol in 100 K, and these rates give no reliable activation energy."}, "known_errors": "These calculations missed their check against measurements, in every method. On 31 measured rates of molecules in water, ωB97M-V's barriers are 13 kJ/mol (17%) off on average, which is over a hundredfold in rate. It orders 49 of 53 clearly different pairs of molecules' rates rightly, but its differences are about as far off as the measured ones are large. Against 19 etch rates of Si, Ge and their compounds, each taken as one site's barrier, it's 27 kJ/mol (30%) off, and orders only 16 of 21 clear pairs rightly, so it doesn't predict selectivities. Its 22 activation energies are 30 kJ/mol (51%) too low on average. No molecule tested an oxidation, fluoride's attack on Si, or any bond of Si or Ge but Si–O, and nothing tested HfO₂, ZrO₂, a low-k film or any III–V compound but AlN. For metals, ωB97M-V's barriers are 15 kJ/mol (29%) too low on average for eight exchanges on dissolved Al and Ga. Against nine etch rates of metals' oxides they are 44 (54%) too low, and order only 8 of 14 clear pairs rightly. In our own tests, three new searches in place of the one, with an earlier and less thorough way of following them up, moved 102 barriers by 4 kJ/mol (6%) on average, 13 of them by over 10, and by at most 26. Converging and vibrating the structures again in a triple-zeta basis on every atom moved 21 smaller cases' barriers by 1.2 kJ/mol (1.4%) on average, and by at most 4. The forces leave out the grid's response. Adding it, on a finer grid, moved 34 structures' free energies by 0.3 kJ/mol on average (0.4% of a typical barrier), and by at most 3.", "separate_reactants": {"about": "The zero of every level is the cluster alone at 1 mol/L, and the etchant together with its waters at 1 mol/L, each in the continuum. That leaves out the coming together of HF and H₃O⁺ from a dilute bath, whose free energy is +21 kJ/mol by ωB97M-V at 1 mol/L, from three waters round each. Its metal has taken up no more water there, so the other levels include any that it then binds.", "cluster": {"centre": "In2", "centre's_charge": 1.65, "centre's_neighbours": [{"atoms": "In2–O5", "group": "O(Sn), which leaves", "length_ang": 2.065, "bond_order": 0.54, "charge": -1.06, "hydrogen_bonds_accepted": 0}, {"atoms": "In2–O1", "group": "OH", "length_ang": 2.043, "bond_order": 0.62, "charge": -0.99, "hydrogen_bonds_accepted": 0, "angle_from_the_leaving_atom": 113}, {"atoms": "In2–O3", "group": "OH", "length_ang": 2.045, "bond_order": 0.61, "charge": -0.99, "hydrogen_bonds_accepted": 0, "angle_from_the_leaving_atom": 114}, {"atoms": "In2–O4", "group": "OH₂", "length_ang": 2.231, "bond_order": 0.3, "charge": -0.74, "hydrogen_bonds_accepted": 0, "angle_from_the_leaving_atom": 101}], "highest_filled_eV": -10.721, "lowest_empty_eV": -0.364}, "etchant_with_its_waters": {"molecules": "HF + H₃O⁺ + 3 H₂O", "highest_filled_eV": -12.274, "imaginary_modes_counted_as_real_per_cm": ["30i"]}}, "mechanism": "binding first: the metal takes a new group, beside its waters or in place of one, and the bond breaks afterwards", "lowest_path_found": [{"point": "the reactants' complex", "molecules": "InSnH₁₇O₁₁²⁺ + F⁻", "free_energy_at_25_C_kJ_per_mol": {"ωB97M-V": -160.3, "PBE0-D3(BJ)": -133.4, "r²SCAN-D4": -161.4, "LC-ωPBE-D3(BJ)": -152.9, "ωB97M-V in C-PCM": -166.7}, "energy_without_thermal_terms_by_ωB97M-V_kJ_per_mol": -245.0, "centre": "In6", "centre's_charge": 1.68, "centre's_neighbours": [{"atoms": "In6–O5", "group": "OH(Sn), which leaves", "length_ang": 2.133, "bond_order": 0.4, "charge": -0.87, "hydrogen_bonds_accepted": 0}, {"atoms": "In6–O7", "group": "OH₂", "length_ang": 2.194, "bond_order": 0.34, "charge": -0.74, "hydrogen_bonds_accepted": 0, "angle_from_the_leaving_atom": 84}, {"atoms": "In6–O8", "group": "OH₂", "length_ang": 2.185, "bond_order": 0.34, "charge": -0.76, "hydrogen_bonds_accepted": 0, "angle_from_the_leaving_atom": 99}, {"atoms": "In6–O9", "group": "OH₂", "length_ang": 2.238, "bond_order": 0.29, "charge": -0.7, "hydrogen_bonds_accepted": 0, "angle_from_the_leaving_atom": 92}, {"atoms": "In6–O12", "group": "OH₂", "length_ang": 2.223, "bond_order": 0.31, "charge": -0.7, "hydrogen_bonds_accepted": 0, "angle_from_the_leaving_atom": 174}, {"atoms": "In6–O13", "group": "OH₂", "length_ang": 2.187, "bond_order": 0.35, "charge": -0.76, "hydrogen_bonds_accepted": 0, "angle_from_the_leaving_atom": 87}], "imaginary_modes_counted_as_real_per_cm": ["50i"]}, {"point": "saddle 1", "what": "Between the two ends of its descents, In6–F10 forms.", "unstable_mode_per_cm": "110i", "that_mode_mostly_changes": ["In6–F10"], "free_energy_at_25_C_kJ_per_mol": {"ωB97M-V": -130.7, "PBE0-D3(BJ)": -92.7, "r²SCAN-D4": -129.8, "LC-ωPBE-D3(BJ)": -113.5, "ωB97M-V in C-PCM": -145.7}, "energy_without_thermal_terms_by_ωB97M-V_kJ_per_mol": -222.4, "centre": "In6", "centre's_charge": 1.65, "centre's_neighbours": [{"atoms": "In6–O5", "group": "OH(Sn), which leaves", "length_ang": 2.125, "bond_order": 0.41, "charge": -0.87, "hydrogen_bonds_accepted": 0}, {"atoms": "In6–O7", "group": "OH₂", "length_ang": 2.189, "bond_order": 0.34, "charge": -0.75, "hydrogen_bonds_accepted": 0, "angle_from_the_leaving_atom": 105}, {"atoms": "In6–O8", "group": "OH₂", "length_ang": 2.276, "bond_order": 0.28, "charge": -0.74, "hydrogen_bonds_accepted": 0, "angle_from_the_leaving_atom": 79}, {"atoms": "In6–O9", "group": "OH₂", "length_ang": 2.231, "bond_order": 0.31, "charge": -0.72, "hydrogen_bonds_accepted": 0, "angle_from_the_leaving_atom": 109}, {"atoms": "In6–F10", "group": "F", "length_ang": 2.488, "bond_order": 0.18, "charge": -0.69, "hydrogen_bonds_accepted": 2, "angle_from_the_leaving_atom": 74}, {"atoms": "In6–O12", "group": "OH₂", "length_ang": 2.265, "bond_order": 0.28, "charge": -0.7, "hydrogen_bonds_accepted": 0, "angle_from_the_leaving_atom": 162}, {"atoms": "In6–O13", "group": "OH₂", "length_ang": 2.281, "bond_order": 0.27, "charge": -0.71, "hydrogen_bonds_accepted": 0, "angle_from_the_leaving_atom": 88}]}, {"point": "intermediate 1", "what": "an intermediate with the bond whole, and a new group other than water on the metal", "molecules": "InSnH₁₅O₁₀F⁺ + H₂O", "free_energy_at_25_C_kJ_per_mol": {"ωB97M-V": -181.4, "PBE0-D3(BJ)": -150.7, "r²SCAN-D4": -178.5, "LC-ωPBE-D3(BJ)": -169.5, "ωB97M-V in C-PCM": -199.4}, "energy_without_thermal_terms_by_ωB97M-V_kJ_per_mol": -272.2, "centre": "In6", "centre's_charge": 1.66, "centre's_neighbours": [{"atoms": "In6–O5", "group": "OH(Sn), which leaves", "length_ang": 2.144, "bond_order": 0.38, "charge": -0.87, "hydrogen_bonds_accepted": 0}, {"atoms": "In6–O8", "group": "OH₂", "length_ang": 2.237, "bond_order": 0.3, "charge": -0.73, "hydrogen_bonds_accepted": 0, "angle_from_the_leaving_atom": 85}, {"atoms": "In6–O9", "group": "OH₂", "length_ang": 2.26, "bond_order": 0.28, "charge": -0.71, "hydrogen_bonds_accepted": 0, "angle_from_the_leaving_atom": 85}, {"atoms": "In6–F10", "group": "F", "length_ang": 2.04, "bond_order": 0.47, "charge": -0.71, "hydrogen_bonds_accepted": 0, "angle_from_the_leaving_atom": 172}, {"atoms": "In6–O12", "group": "OH₂", "length_ang": 2.212, "bond_order": 0.32, "charge": -0.75, "hydrogen_bonds_accepted": 0, "angle_from_the_leaving_atom": 84}, {"atoms": "In6–O13", "group": "OH₂", "length_ang": 2.221, "bond_order": 0.31, "charge": -0.74, "hydrogen_bonds_accepted": 0, "angle_from_the_leaving_atom": 95}]}, {"point": "saddle 2", "what": "Between the two ends of its descents, In6–O5 breaks.", "unstable_mode_per_cm": "85i", "that_mode_mostly_changes": ["O5–In6"], "free_energy_at_25_C_kJ_per_mol": {"ωB97M-V": -134.3, "PBE0-D3(BJ)": -100.4, "r²SCAN-D4": -132.7, "LC-ωPBE-D3(BJ)": -121.3, "ωB97M-V in C-PCM": -157.7}, "energy_without_thermal_terms_by_ωB97M-V_kJ_per_mol": -211.6, "centre": "In6", "centre's_charge": 1.66, "centre's_neighbours": [{"atoms": "In6–O5", "group": "OH(Sn), which leaves", "length_ang": 2.845, "bond_order": 0.11, "charge": -0.87, "hydrogen_bonds_accepted": 1}, {"atoms": "In6–O7", "group": "OH₂", "length_ang": 2.25, "bond_order": 0.29, "charge": -0.75, "hydrogen_bonds_accepted": 0, "angle_from_the_leaving_atom": 57}, {"atoms": "In6–O8", "group": "OH₂", "length_ang": 2.294, "bond_order": 0.26, "charge": -0.71, "hydrogen_bonds_accepted": 0, "angle_from_the_leaving_atom": 150}, {"atoms": "In6–O9", "group": "OH₂", "length_ang": 2.215, "bond_order": 0.33, "charge": -0.75, "hydrogen_bonds_accepted": 0, "angle_from_the_leaving_atom": 73}, {"atoms": "In6–F10", "group": "F", "length_ang": 2.036, "bond_order": 0.48, "charge": -0.7, "hydrogen_bonds_accepted": 0, "angle_from_the_leaving_atom": 89}, {"atoms": "In6–O12", "group": "OH₂", "length_ang": 2.156, "bond_order": 0.36, "charge": -0.75, "hydrogen_bonds_accepted": 0, "angle_from_the_leaving_atom": 86}, {"atoms": "In6–O13", "group": "OH₂", "length_ang": 2.298, "bond_order": 0.26, "charge": -0.71, "hydrogen_bonds_accepted": 0, "angle_from_the_leaving_atom": 136}], "other_imaginary_modes_counted_as_real_per_cm": ["22i"]}, {"point": "the products' complex", "molecules": "SnH₇O₆⁻ + InH₁₀O₅F²⁺", "free_energy_at_25_C_kJ_per_mol": {"ωB97M-V": -160.5, "PBE0-D3(BJ)": -131.5, "r²SCAN-D4": -159.9, "LC-ωPBE-D3(BJ)": -152.1, "ωB97M-V in C-PCM": -179.9}, "energy_without_thermal_terms_by_ωB97M-V_kJ_per_mol": -233.1, "centre": "In6", "centre's_charge": 1.69, "centre's_neighbours": [{"atoms": "In6–O5", "group": "OH(Sn), which leaves", "length_ang": 3.937, "bond_order": 0, "charge": -0.88, "hydrogen_bonds_accepted": 1}, {"atoms": "In6–O7", "group": "OH₂", "length_ang": 2.183, "bond_order": 0.35, "charge": -0.75, "hydrogen_bonds_accepted": 0}, {"atoms": "In6–O8", "group": "OH₂", "length_ang": 2.183, "bond_order": 0.35, "charge": -0.75, "hydrogen_bonds_accepted": 0}, {"atoms": "In6–O9", "group": "OH₂", "length_ang": 2.172, "bond_order": 0.34, "charge": -0.76, "hydrogen_bonds_accepted": 0}, {"atoms": "In6–F10", "group": "F", "length_ang": 2.044, "bond_order": 0.47, "charge": -0.71, "hydrogen_bonds_accepted": 0}, {"atoms": "In6–O12", "group": "OH₂", "length_ang": 2.261, "bond_order": 0.28, "charge": -0.71, "hydrogen_bonds_accepted": 0}, {"atoms": "In6–O13", "group": "OH₂", "length_ang": 2.258, "bond_order": 0.28, "charge": -0.71, "hydrogen_bonds_accepted": 0}]}], "barrier": {"at_25_C_kJ_per_mol": {"ωB97M-V": 47.1, "PBE0-D3(BJ)": 50.4, "r²SCAN-D4": 45.8, "LC-ωPBE-D3(BJ)": 48.2, "ωB97M-V in C-PCM": 41.7}, "range_over_the_methods_kJ_per_mol": 8.7, "that_range_as_percent_of_ωB97M-V's_barrier": 18, "by_ωB97M-V_it_runs": "from intermediate 1 to saddle 2", "its_parts_by_ωB97M-V_kJ_per_mol": {"energy_in_a_vacuum": 56.0, "the_continuum": 4.6, "zero_point_energy": -10.4, "thermal_enthalpy": 1.8, "minus_T_times_entropy": -4.9}, "the_same_rise_by_the_structures'_B3LYP-D4_kJ_per_mol": 54.9}, "rates": [{"celsius": 25, "barrier_by_ωB97M-V_kJ_per_mol": 47.1, "log10_of_the_rate_per_second_with_1_mol_per_L_of_etchant_with_its_parts_together": {"ωB97M-V": 4.6, "PBE0-D3(BJ)": 4.0, "r²SCAN-D4": 4.8, "LC-ωPBE-D3(BJ)": 4.3, "ωB97M-V in C-PCM": 5.5}}, {"celsius": 80, "barrier_by_ωB97M-V_kJ_per_mol": 46.4, "log10_of_the_rate_per_second_with_1_mol_per_L_of_etchant_with_its_parts_together": {"ωB97M-V": 6.0, "PBE0-D3(BJ)": 5.5, "r²SCAN-D4": 6.2, "LC-ωPBE-D3(BJ)": 5.8, "ωB97M-V in C-PCM": 6.8}}], "net_reaction": {"about": "That bond's reaction with the neutral reagent, between separate molecules in the continuum with no explicit water, each at 1 mol/L but for water, which is pure. Against eight measured equilibria, ωB97M-V's net reactions are 28 kJ/mol (109%) too favourable for the four in which HF replaces a borate's OH, and 6 (47%) off on average for the rest. Against the NBS tables (Wagman et al., J. Phys. Chem. Ref. Data 11, Suppl. 2, 1982), ωB97M-V in SMD hydrates a lone HF 14 kJ/mol (43%) too weakly, and a water 4 kJ/mol (16%) too strongly, which by itself makes the side with HF too high.", "smiles": "F + [OH][In]([OH])(<-[OH2])[O][Sn]([OH])([OH])[OH] >> [OH][In]([OH])(<-[OH2])[F] + [OH][Sn]([OH])([OH])[OH]", "free_energy_at_25_C_kJ_per_mol": {"ωB97M-V": -43.4, "PBE0-D3(BJ)": -39.4, "r²SCAN-D4": -41.5, "LC-ωPBE-D3(BJ)": -44.3, "CCSD(T)": -36.9, "ωB97M-V in C-PCM": -36.3}, "energy_without_thermal_terms_by_ωB97M-V_kJ_per_mol": -18.6}, "other_saddles_or_held_points": {"about": "These are the structures' own B3LYP-D4 energies, with no thermal terms, above the reactants' complex. None is on the paths above.", "list": [{"between": ["intermediate 1", "an intermediate with the bond whole, and a new group other than water on the metal"], "is_a_saddle": true, "energy_kJ_per_mol": 33.7, "changing_bonds_ang": ["Sn–O 2.40", "O–H 1.24", "O–H 1.18", "O–H 1.06", "O–H 1.45"]}, {"between": ["the products' complex", "an intermediate with the bond whole, and a new group other than water on the metal"], "is_a_saddle": true, "energy_kJ_per_mol": 48.6, "changing_bonds_ang": ["Sn–O 2.23", "O–In 2.56"]}]}, "starts_in_the_search": 10782, "series": ["In(OH)₂(H₂O) bound to a metal through O, in which what changes is the group that leaves", "In(OH)₂(H₂O)–OSn(OH)₃ with each etchant"], "structures_ang": {"the separate cluster": ["O 2.135 0.627 2.503", "In 0.316 -0.018 1.835", "O -1.032 -0.760 3.182", "O 0.867 -1.789 0.595", "O -0.501 1.229 0.406", "Sn -0.664 0.874 -1.496", "O 0.386 2.025 -2.724", "O -2.467 1.193 -2.258", "O -0.155 -1.062 -1.714", "H 2.230 0.404 3.443", "H -1.922 -0.691 2.802", "H 0.567 -1.637 -0.353", "H 1.827 -1.939 0.563", "H 1.318 2.087 -2.452", "H -3.153 0.721 -1.757", "H 0.247 -1.264 -2.576"], "the reactants' complex": ["O 2.592 -1.029 1.314", "Sn 1.677 -1.328 -0.703", "O 2.077 0.693 -0.862", "O 1.414 -3.302 -0.270", "O -0.121 -0.883 0.356", "In -1.377 0.827 0.133", "O -1.639 0.089 -1.917", "O 0.119 2.231 -0.619", "O -3.196 -0.318 0.756", "F 1.379 0.622 2.712", "O 0.509 -1.225 -2.417", "O -2.854 2.466 -0.133", "O -0.919 1.302 2.218", "O 3.493 -1.715 -1.535", "H 2.090 -0.343 1.905", "H 2.622 0.873 -1.644", "H 0.526 -3.454 0.090", "H 0.308 -2.109 -2.762", "H -1.772 0.783 -2.583", "H 3.617 -2.670 -1.646", "H -3.251 -1.206 0.361", "H -0.063 -1.151 1.287", "H -3.665 2.376 0.397", "H -0.798 -0.443 -2.194", "H -3.259 -0.454 1.718", "H 0.984 1.659 -0.746", "H 2.640 -1.853 1.826", "H -1.024 2.239 2.447", "H 0.070 1.034 2.443", "H 0.333 2.930 0.019", "H -2.511 3.359 0.047"], "saddle 1": ["O -2.379 0.208 -1.631", "Sn -1.032 -1.571 -1.444", "O -2.509 -2.736 -0.677", "O 0.636 -2.658 -0.889", "O -0.879 -0.673 0.514", "In 0.507 0.864 0.995", "O 1.273 1.580 -0.926", "O 1.923 -0.879 0.624", "O -0.543 2.484 2.114", "F -1.367 1.995 -0.185", "O -1.573 -2.316 -3.255", "O 2.351 1.947 1.744", "O 0.569 0.009 3.109", "O 0.321 -0.260 -2.343", "H -2.484 0.526 -2.543", "H 0.008 3.260 2.318", "H 0.396 -3.446 -0.376", "H -1.063 -1.882 -3.956", "H 0.812 2.402 -1.163", "H 1.069 -0.770 -2.692", "H -2.505 -2.703 0.291", "H -1.758 -0.456 0.863", "H 2.612 1.697 2.647", "H 0.909 0.859 -1.588", "H -1.131 2.730 1.356", "H 1.501 -1.601 0.057", "H -2.002 0.987 -1.080", "H 0.685 -0.957 3.120", "H -0.236 0.184 3.625", "H 2.749 -0.630 0.179", "H 3.139 1.806 1.191"], "intermediate 1": ["O -0.531 -0.189 -2.859", "Sn -1.292 1.020 -1.057", "O -1.708 1.905 0.759", "O -1.810 -0.863 -0.357", "O 0.644 0.586 -0.294", "In 1.211 -0.247 1.599", "O 0.106 -2.434 -1.415", "O 2.003 -1.965 0.405", "O 3.157 0.861 1.299", "F 1.997 -0.932 3.352", "O -0.581 2.647 -2.046", "O 0.194 1.528 2.440", "O -0.699 -1.340 1.904", "O -3.110 1.150 -1.950", "H -0.149 -1.056 -2.572", "H -1.944 2.839 0.649", "H -2.756 -1.044 -0.472", "H 0.279 2.912 -1.684", "H -3.212 2.008 -2.391", "H 1.255 0.307 -0.994", "H 3.583 1.166 2.118", "H -0.702 -2.067 -0.969", "H -0.603 1.744 1.827", "H -0.116 -3.335 -1.695", "H 3.072 1.648 0.734", "H 2.199 -2.756 0.933", "H 0.158 0.267 -3.370", "H -0.569 -2.296 2.009", "H -1.243 -1.213 1.053", "H 1.331 -2.241 -0.287", "H -0.166 1.385 3.331"], "saddle 2": ["O 0.700 2.059 -0.773", "Sn 2.179 0.786 -0.084", "O 3.499 2.209 0.539", "O 3.626 -0.836 0.767", "O 0.974 -0.858 -0.459", "In -1.830 -0.756 0.006", "O -0.943 -0.920 -2.054", "O -3.595 -0.392 1.426", "O -0.841 -0.449 1.964", "F -1.817 -2.772 0.284", "O 3.193 0.557 -1.841", "O -1.666 1.365 -0.349", "O -3.716 -0.864 -1.304", "O 1.404 0.733 1.824", "H 0.835 2.305 -1.702", "H 4.072 2.480 -0.195", "H 3.902 -0.669 1.684", "H 2.748 -0.104 -2.394", "H 1.496 1.574 2.297", "H 1.355 -1.691 -0.143", "H -0.674 -1.283 2.432", "H -4.314 0.169 1.087", "H 0.003 -0.972 -1.698", "H -1.134 -1.769 -2.486", "H 0.064 0.048 1.924", "H 4.450 -0.918 0.256", "H -0.677 1.672 -0.535", "H -4.439 -1.401 -0.938", "H -3.560 -1.210 -2.199", "H -3.310 0.017 2.261", "H -1.985 1.890 0.403"], "the products' complex": ["O -0.396 3.464 -2.067", "Sn 0.697 2.232 -0.413", "O 0.656 3.987 0.626", "O 0.531 0.737 -1.833", "O 1.431 1.033 1.104", "In -0.779 -2.178 0.546", "O -1.493 -0.377 1.554", "O -0.786 -1.384 -1.487", "O 1.249 -1.463 0.851", "F -2.627 -3.042 0.404", "O -1.217 1.730 0.194", "O 0.220 -4.017 -0.308", "O -0.494 -3.223 2.527", "O 2.487 2.731 -1.255", "H -0.260 4.423 -1.977", "H -0.118 4.009 1.210", "H 1.363 0.590 -2.307", "H -1.840 1.728 -0.549", "H -1.398 0.492 0.985", "H 2.844 3.533 -0.842", "H 1.858 -1.744 0.149", "H 2.337 1.279 1.346", "H -0.096 -4.257 -1.196", "H -2.422 -0.435 1.829", "H 1.342 -0.427 0.938", "H -1.676 -1.220 -1.839", "H -0.118 3.241 -2.971", "H -1.305 -3.336 3.052", "H 0.143 -2.781 3.115", "H -0.241 -0.506 -1.621", "H 0.109 -4.816 0.237"]}, "run_times": ["search by a learned potential (OrbMol-v2) plus a model of solvation (31 atoms): 848 s on 32 vCPUs (Intel Xeon).", "convergence of saddles, with the descents to their ends, by B3LYP-D4 in C-PCM water, in PySCF, 8 runs (31 atoms): 644 to 1,725 s each on 16 vCPUs (AMD EPYC, Intel Xeon).", "relaxation of the lowest candidates by B3LYP-D4 in C-PCM water, in PySCF, 3 runs (31 atoms): 607 to 881 s each on 16 vCPUs (AMD EPYC, Intel Xeon).", "search by a learned potential (OrbMol-v2) plus a model of solvation, 5 runs (15 to 31 atoms): 173 to 2,166 s each on 16 vCPUs (AMD EPYC, Intel Xeon).", "vibrations by B3LYP-D4 in C-PCM water, in PySCF, 7 runs (31 atoms): 967 to 1,168 s each on 32 vCPUs (AMD EPYC, Intel Xeon).", "def2-TZVPD single points in PySCF, in four functionals in SMD water, and in ωB97M-V also in C-PCM and a vacuum, 9 runs (31 atoms): 853 to 1,291 s each on 8 vCPUs (AMD EPYC, Intel Xeon).", "relaxation of the lowest candidates by B3LYP-D4 in C-PCM water, in PySCF (16 atoms): 409 s on 8 vCPUs (Intel Xeon).", "vibrations by B3LYP-D4 in C-PCM water, in PySCF (16 atoms): 333 s on 16 vCPUs (AMD EPYC).", "relaxation of the lowest candidates by B3LYP-D4 in C-PCM water, in PySCF, 9 runs (2 to 15 atoms): 12 to 165 s each on 4 vCPUs (AMD EPYC, Intel Xeon).", "vibrations by B3LYP-D4 in C-PCM water, in PySCF, 4 runs (2 to 15 atoms): 7 to 311 s each on 4 vCPUs (AMD EPYC, Intel Xeon).", "search by a learned potential (OrbMol-v2) plus a model of solvation, 3 runs (2 to 9 atoms): 11 to 143 s each on 4 vCPUs (AMD EPYC).", "def2-TZVPD single points in PySCF, in four functionals in SMD water, and in ωB97M-V also in C-PCM and a vacuum, 5 runs (2 to 16 atoms): 11 to 436 s each on 4 vCPUs (AMD EPYC, Intel Xeon)."]}